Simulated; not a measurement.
{"formula": "Tl3Sr2PaSe6", "space_group": "C2/m", "property": "Bader charges", "method": {"name": "r²SCAN+rVV10, with Bader's analysis of the density", "program": "our DFT code", "known_error": "In our tests on over 100 crystals, our DFT code's and VASP's mean charges of an element differed by 0.01 e in the median, and by about 0.3 e at most, in perchlorates, where our DFT code's match a calculation with all the electrons."}, "notes": ["A Bader charge is not an oxidation state: in a salt it's usually smaller, and in an alloy it also counts how the atoms share the space.", "Our own script averages the atoms' charges, and gives any maximum of the density on a bond between two like atoms of a non-metal or metalloid to those atoms.", "The values leave out spin–orbit coupling.", "The remaining notes are on the crystal's structure and ground state.", "Few compounds of Pa have been made, so a missing competing phase is likelier than usual.", "The gap in r²SCAN+rVV10 is typically 20 to 30% too narrow, by our tests.", "With spin–orbit coupling a gap in r²SCAN+rVV10 is usually too narrow, so it needn't be nearer the real one than the gap without."], "structure": {"cell": {"a": 7.555, "b": 13.004, "c": 7.952, "beta": 108.09}, "sites": [["Tl", "2a", 0, 0, 0], ["Tl", "4g", 0, 0.3299, 0], ["Sr", "4h", 0, 0.1657, 0.5], ["Pa", "2d", 0, 0.5, 0.5], ["Se", "4i", 0.2716, 0, 0.7206], ["Se", "8j", 0.2215, 0.3491, 0.7112]], "relaxed_in": "r²SCAN+rVV10", "starting_structure": "a calculated one from the Alexandria database"}, "values": {"mean_charges_e": {"Tl": 0.56, "Sr": 1.5, "Pa": 2.15, "Se": -1.14}, "mean_basin_volumes_Å3": {"Tl": 32.0, "Sr": 19.6, "Pa": 20.2, "Se": 36.0}}, "ground_state": {"method": "r²SCAN+rVV10", "program": "our DFT code", "energy_above_hull_meV_per_atom": 0, "magnetic_order": "none"}, "run_times": {"this_property": ["Our DFT code, r²SCAN+rVV10 single point with Bader charges (12 atoms, 96 k-points): 10 s on 16 vCPUs (AMD EPYC)."]}}